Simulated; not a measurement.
{"material": "β-AlGaO₃/β-Al₀.₂₅Ga₁.₇₅O₃ on β-AlGaO₃(001)", "family": "junctions of β-Ga₂O₃'s alloys", "design": {"substrate": "beta-AlGaO3", "face": "001", "first": "beta-AlGaO3", "second": "beta-Al0.25Ga1.75O3"}, "junction": "β-AlGaO₃/β-Al₀.₂₅Ga₁.₇₅O₃ on β-AlGaO₃(001)", "structure": "β-gallia", "substrate": "β-AlGaO₃", "face": "(001)", "method": {"program": "dft", "version": "0.2.0 for most permittivities and relaxations of superlattices", "settings": "PAW at 520 eV. Each layer is relaxed in r²SCAN as a strained bulk crystal. Its band edges are those of a dielectric-dependent hybrid, which is PBE0 with its share of exact exchange set once to the inverse of the layer's electronic permittivity in r²SCAN. r²SCAN adds the shifts from a finer k-mesh and from spin–orbit coupling. The potentials at the atoms of an r²SCAN superlattice line up the two layers, whose middles are held while the interfaces relax, and the barriers are the mean of its two interfaces'."}, "check_against_measurements": {"summary": "The barrier for electrons was compared with 10 measured junctions of β-(Al,Ga)₂O₃ on β-Ga₂O₃ (Bhuiyan et al., 2020, 2021 and 2023; Wakabayashi et al., 2018), each a valence offset from photoemission plus measured gaps, with up to 52% Al, which was rounded to eighths. Its mean error was 0.07 eV in a value and 0.12 eV in a change between two junctions, but nine of the ten come from one laboratory and are uncertain by 0.15 to 0.2 eV, and four are on (100), which isn't offered here since its calculated value depends by up to 0.2 eV on where the alloy's cell is cut. The barrier for holes, on which the type of alignment rests, failed its check, and the face's effect, alloys with In or more Al, other substrates and the gaps are unchecked.", "properties": {"barrier for electrons": {"bar": "met", "least_change_taken_as_resolved": "0.2 eV"}}, "failed": {"barrier for holes": "an error in a change of 0.133 eV, against a bar of 0.06 and 0.125 for predicting no change"}}, "warnings": "An alloy is one small ordered cell, the interfaces are undoped, and the atoms don't vibrate. Whether a layer could be grown, or would relax its strain, separate or take another structure, is untested.", "definitions": "The barrier for electrons is the second layer's conduction edge less the first's, and that for holes is the first's valence edge less the second's. Of the four methods, the last is the result, and the only one that the check against measurements speaks of. The substrate only sets the lattice in the plane. Strain is positive under tension, against a lattice that in an alloy is interpolated linearly between calculated ones.", "barriers_from_the_first_layer_into_the_second_eV": {"r²SCAN": {"electrons": -0.714, "holes": 0.107}, "HSE06": {"electrons": -0.685, "holes": 0.069}, "dielectric-dependent hybrid": {"electrons": -0.786, "holes": -0.11}, "that hybrid with spin–orbit coupling": {"electrons": -0.786, "holes": -0.11}}, "calculated_alignment": "straddling (type I)", "layers": [{"material": "β-AlGaO₃", "is_an_ordered_model_of_an_alloy": true, "strains_along_the_cell_vectors_in_the_plane_percent": [0.0, 0.0], "principal_strains_in_the_plane_percent": [0.0, 0.0], "strain_along_the_growth_percent": -0.18, "mean_bonds_A": {"Al–O": 1.931, "Ga–O in tetrahedra": 1.842}, "electronic_permittivity_r2scan": 3.34, "share_of_exact_exchange": 0.299, "orbitals_of_the_edges_r2scan": {"valence": {"O 2p": 0.982, "Ga 4p": 0.007}, "conduction": {"O 2s": 0.309, "O 2p": 0.058, "Al 3s": 0.198, "Ga 4s": 0.426, "Ga 4p": 0.008}}, "gap_eV": {"r²SCAN": 3.946, "HSE06": 5.096, "dielectric-dependent hybrid": 6.348, "that hybrid with spin–orbit coupling": 6.349}, "structure_before_relaxing_A": {"symbols": ["O", "O", "O", "O", "O", "O", "O", "O", "O", "O", "O", "O", "Al", "Al", "Al", "Al", "Ga", "Ga", "Ga", "Ga"], "cell": [[12.031, 0.0, 0.0], [0.0, 2.974, 0.0], [-1.37547, 0.0, 5.545978]], "positions": [[1.833813, 0.0, 0.610058], [7.849313, 1.487, 0.610058], [5.61388, 0.0, 1.425316], [11.62938, 1.487, 1.425316], [9.348556, 0.0, 2.423593], [3.333056, 1.487, 2.423593], [1.306973, 0.0, 3.122386], [7.322473, 1.487, 3.122386], [5.04165, 0.0, 4.120662], [-0.97385, 1.487, 4.120662], [8.821716, 0.0, 4.935921], [2.806216, 1.487, 4.935921], [7.508562, 0.0, 1.741437], [1.493062, 1.487, 1.741437], [3.146967, 0.0, 3.804541], [9.162467, 1.487, 3.804541], [10.666239, 0.0, 1.136926], [4.650739, 1.487, 1.136926], [-0.010709, 0.0, 4.409053], [6.004791, 1.487, 4.409053]]}, "structure_after_relaxing_A": {"symbols": ["O", "O", "O", "O", "O", "O", "O", "O", "O", "O", "O", "O", "Al", "Al", "Al", "Al", "Ga", "Ga", "Ga", "Ga"], "cell": [[12.031, 0.0, 0.0], [0.0, 2.974, 0.0], [-1.41516, 0.0, 5.535791]], "positions": [[1.809234, -0.0, 0.648002], [7.824734, 1.487, 0.648002], [5.663588, -0.0, 1.438131], [11.679088, 1.487, 1.438131], [9.301031, -0.0, 2.425845], [3.285531, 1.487, 2.425845], [1.314809, -0.0, 3.109946], [7.330309, 1.487, 3.109946], [4.952252, -0.0, 4.09766], [-1.063248, 1.487, 4.09766], [8.806607, -0.0, 4.887789], [2.791107, 1.487, 4.887789], [7.492344, -0.0, 1.759351], [1.476844, 1.487, 1.759351], [3.123496, -0.0, 3.77644], [9.138996, 1.487, 3.77644], [10.650722, -0.0, 1.130637], [4.635222, 1.487, 1.130637], [-0.034882, -0.0, 4.405154], [5.980618, 1.487, 4.405154]]}}, {"material": "β-Al₀.₂₅Ga₁.₇₅O₃", "is_an_ordered_model_of_an_alloy": true, "strains_along_the_cell_vectors_in_the_plane_percent": [-1.37, -1.62], "principal_strains_in_the_plane_percent": [-1.62, -1.37], "strain_along_the_growth_percent": 0.94, "mean_bonds_A": {"Al–O": 1.929, "Ga–O": 1.981, "Ga–O in tetrahedra": 1.836}, "electronic_permittivity_r2scan": 3.65, "share_of_exact_exchange": 0.274, "orbitals_of_the_edges_r2scan": {"valence": {"O 2p": 0.985, "Ga 3d": 0.007}, "conduction": {"O 2s": 0.318, "O 2p": 0.027, "Al 3s": 0.038, "Ga 4s": 0.599, "Ga 4p": 0.018}}, "gap_eV": {"r²SCAN": 3.339, "HSE06": 4.48, "dielectric-dependent hybrid": 5.452, "that hybrid with spin–orbit coupling": 5.453}, "structure_before_relaxing_A": {"symbols": ["O", "O", "O", "O", "O", "O", "O", "O", "O", "O", "O", "O", "Al", "Ga", "Ga", "Ga", "Ga", "Ga", "Ga", "Ga"], "cell": [[12.031, 0.0, 0.0], [0.0, 2.974, 0.0], [-1.396402, 0.0, 5.668045]], "positions": [[1.831511, 0.0, 0.623485], [7.847011, 1.487, 0.623485], [5.608501, 0.0, 1.456688], [11.624001, 1.487, 1.456688], [9.339409, 0.0, 2.476936], [3.323909, 1.487, 2.476936], [1.295189, 0.0, 3.191109], [7.310689, 1.487, 3.191109], [5.026097, 0.0, 4.211357], [-0.989403, 1.487, 4.211357], [8.803087, 0.0, 5.04456], [2.787587, 1.487, 5.04456], [7.50199, 0.0, 1.779766], [1.48649, 1.487, 1.779766], [3.132608, 0.0, 3.888279], [9.148108, 1.487, 3.888279], [10.661948, 0.0, 1.161949], [4.646448, 1.487, 1.161949], [-0.027349, 0.0, 4.506096], [5.988151, 1.487, 4.506096]]}, "structure_after_relaxing_A": {"symbols": ["O", "O", "O", "O", "O", "O", "O", "O", "O", "O", "O", "O", "Al", "Ga", "Ga", "Ga", "Ga", "Ga", "Ga", "Ga"], "cell": [[12.031, 0.0, 0.0], [0.0, 2.974, 0.0], [-1.38668, 0.0, 5.66972]], "positions": [[1.859191, 0.0, 0.622023], [7.843946, 1.487, 0.685808], [5.672811, 0.0, 1.452948], [11.609738, 1.487, 1.4273], [9.294712, -0.0, 2.451747], [3.355022, 1.487, 2.488], [1.30005, -0.0, 3.183742], [7.293394, 1.487, 3.137815], [5.062936, 0.0, 4.249178], [-1.001716, 1.487, 4.218849], [8.733573, -0.0, 5.024054], [2.781501, 1.487, 5.059444], [7.482059, -0.0, 1.801814], [1.47298, 1.487, 1.79088], [3.18493, 0.0, 3.888677], [9.15258, 1.487, 3.850105], [10.596518, -0.0, 1.124283], [4.656239, 1.487, 1.156783], [0.015703, 0.0, 4.523424], [6.077036, 1.487, 4.560327]]}}], "superlattice": {"thicknesses_A": {"β-Al₀.₂₅Ga₁.₇₅O₃": 14.2, "β-AlGaO₃": 13.8}, "atoms_held": [1, 4, 7, 10, 13, 16, 19, 21, 23, 25, 26, 28, 31, 34, 37, 39, 41, 44, 46, 48, 51, 53, 54, 56, 58, 60, 63, 66, 69, 72, 75, 78, 80, 82, 85, 88, 91, 93, 95, 98], "structure_before_relaxing_A": {"symbols": ["O", "O", "O", "O", "O", "O", "O", "O", "O", "O", "O", "O", "O", "O", "O", "O", "O", "O", "O", "O", "O", "O", "O", "O", "O", "O", "O", "O", "O", "O", "Al", "Al", "Al", "Ga", "Ga", "Ga", "Ga", "Ga", "Ga", "Ga", "Ga", "Ga", "Ga", "Ga", "Ga", "Ga", "Ga", "Ga", "Ga", "Ga", "O", "O", "O", "O", "O", "O", "O", "O", "O", "O", "O", "O", "O", "O", "O", "O", "O", "O", "O", "O", "O", "O", "O", "O", "O", "O", "O", "O", "O", "O", "Al", "Al", "Al", "Al", "Al", "Al", "Al", "Al", "Al", "Al", "Ga", "Ga", "Ga", "Ga", "Ga", "Ga", "Ga", "Ga", "Ga", "Ga"], "cell": [[12.031, 0.0, 0.0], [0.0, 2.974, 0.0], [5.0264, 0.0, 28.013777]], "positions": [[1.859191, 0.0, 0.622023], [12.503511, 0.0, 6.291743], [11.116831, 0.0, 11.961463], [7.843946, 1.487, 0.685808], [6.457266, 1.487, 6.355528], [5.070586, 1.487, 12.025248], [5.672811, 0.0, 1.452948], [4.286131, 0.0, 7.122668], [2.899451, 0.0, 12.792388], [11.609738, 1.487, 1.4273], [10.223058, 1.487, 7.09702], [8.836378, 1.487, 12.76674], [9.294712, 0.0, 2.451747], [7.908032, 0.0, 8.121467], [6.521352, 0.0, 13.791187], [3.355022, 1.487, 2.488], [1.968342, 1.487, 8.15772], [12.612662, 1.487, 13.82744], [1.30005, 0.0, 3.183742], [11.94437, 0.0, 8.853462], [7.293394, 1.487, 3.137815], [5.906714, 1.487, 8.807535], [5.062936, 0.0, 4.249178], [3.676256, 0.0, 9.918898], [11.029284, 1.487, 4.218849], [9.642604, 1.487, 9.888569], [8.733573, 0.0, 5.024054], [7.346893, 0.0, 10.693774], [2.781501, 1.487, 5.059444], [13.425821, 1.487, 10.729164], [7.482059, 0.0, 1.801814], [6.095379, 0.0, 7.471534], [4.708699, 0.0, 13.141254], [1.47298, 1.487, 1.79088], [12.1173, 1.487, 7.4606], [10.73062, 1.487, 13.13032], [3.18493, 0.0, 3.888677], [1.79825, 0.0, 9.558397], [9.15258, 1.487, 3.850105], [7.7659, 1.487, 9.519825], [10.596518, 0.0, 1.124283], [9.209838, 0.0, 6.794003], [7.823158, 0.0, 12.463723], [4.656239, 1.487, 1.156783], [3.269559, 1.487, 6.826503], [13.913879, 1.487, 12.496223], [12.046703, 0.0, 4.523424], [10.660023, 0.0, 10.193144], [6.077036, 1.487, 4.560327], [4.690356, 1.487, 10.230047], [9.665954, 0.0, 17.590198], [8.250794, 0.0, 23.125988], [3.650454, 1.487, 17.590198], [14.266294, 1.487, 23.125988], [13.520308, 0.0, 18.380326], [12.105148, 0.0, 23.916117], [7.504808, 1.487, 18.380326], [6.089648, 1.487, 23.916117], [5.126751, 0.0, 19.36804], [15.742591, 0.0, 24.903832], [11.142251, 1.487, 19.36804], [9.727091, 1.487, 24.903832], [10.586689, 0.0, 14.51635], [9.171529, 0.0, 20.052141], [7.756369, 0.0, 25.587932], [4.571189, 1.487, 14.51635], [15.187029, 1.487, 20.052141], [13.771869, 1.487, 25.587932], [14.224132, 0.0, 15.504064], [12.808972, 0.0, 21.039855], [11.393812, 0.0, 26.575646], [8.208632, 1.487, 15.504064], [6.793472, 1.487, 21.039855], [5.378312, 1.487, 26.575646], [6.047487, 0.0, 16.294193], [4.632327, 0.0, 21.829984], [15.248167, 0.0, 27.365775], [12.062987, 1.487, 16.294193], [10.647827, 1.487, 21.829984], [9.232667, 1.487, 27.365775], [15.349064, 0.0, 18.701546], [13.933904, 0.0, 24.237337], [9.333564, 1.487, 18.701546], [7.918404, 1.487, 24.237337], [12.395376, 0.0, 15.182844], [10.980216, 0.0, 20.718635], [9.565056, 0.0, 26.254426], [6.379876, 1.487, 15.182844], [4.964716, 1.487, 20.718635], [15.580556, 1.487, 26.254426], [6.476442, 0.0, 18.072832], [5.061282, 0.0, 23.608624], [12.491942, 1.487, 18.072832], [11.076782, 1.487, 23.608624], [9.236998, 0.0, 15.811558], [7.821838, 0.0, 21.347349], [6.406678, 0.0, 26.88314], [3.221498, 1.487, 15.811558], [13.837338, 1.487, 21.347349], [12.422178, 1.487, 26.88314]]}, "structure_after_relaxing_A": {"symbols": ["O", "O", "O", "O", "O", "O", "O", "O", "O", "O", "O", "O", "O", "O", "O", "O", "O", "O", "O", "O", "O", "O", "O", "O", "O", "O", "O", "O", "O", "O", "Al", "Al", "Al", "Ga", "Ga", "Ga", "Ga", "Ga", "Ga", "Ga", "Ga", "Ga", "Ga", "Ga", "Ga", "Ga", "Ga", "Ga", "Ga", "Ga", "O", "O", "O", "O", "O", "O", "O", "O", "O", "O", "O", "O", "O", "O", "O", "O", "O", "O", "O", "O", "O", "O", "O", "O", "O", "O", "O", "O", "O", "O", "Al", "Al", "Al", "Al", "Al", "Al", "Al", "Al", "Al", "Al", "Ga", "Ga", "Ga", "Ga", "Ga", "Ga", "Ga", "Ga", "Ga", "Ga"], "cell": [[12.031, 0.0, 0.0], [0.0, 2.974, 0.0], [5.0264, 0.0, 28.013777]], "positions": [[1.85921, 0.0, 0.618725], [12.503511, 0.0, 6.291743], [11.118445, 0.0, 11.959839], [7.827228, 1.487, 0.678074], [6.457266, 1.487, 6.355528], [5.081409, 1.487, 12.02647], [5.665632, 0.0, 1.457786], [4.286131, 0.0, 7.122668], [2.909518, 0.0, 12.796152], [11.611615, 1.487, 1.452964], [10.223058, 1.487, 7.09702], [8.836704, 1.487, 12.757865], [9.290658, 0.0, 2.44425], [7.908032, 0.0, 8.121467], [6.522647, 0.0, 13.819579], [3.354735, 1.487, 2.482802], [1.968342, 1.487, 8.15772], [12.605957, 1.487, 13.841165], [1.303189, 0.0, 3.187512], [11.94437, 0.0, 8.853462], [7.292805, 1.487, 3.137536], [5.906714, 1.487, 8.807535], [5.062388, 0.0, 4.252283], [3.676256, 0.0, 9.918898], [11.026876, 1.487, 4.225112], [9.642604, 1.487, 9.888569], [8.733573, 0.0, 5.024054], [7.345499, 0.0, 10.697258], [2.781501, 1.487, 5.059444], [13.429564, 1.487, 10.734573], [7.474959, 0.0, 1.802423], [6.095379, 0.0, 7.471534], [4.725617, 0.0, 13.140801], [1.47358, 1.487, 1.792783], [12.1173, 1.487, 7.4606], [10.729322, 1.487, 13.124091], [3.185844, 0.0, 3.886844], [1.79825, 0.0, 9.558397], [9.152408, 1.487, 3.847228], [7.7659, 1.487, 9.519825], [10.60461, 0.0, 1.124548], [9.209838, 0.0, 6.794003], [7.812332, 0.0, 12.471889], [4.650785, 1.487, 1.143498], [3.269559, 1.487, 6.826503], [13.910212, 1.487, 12.504362], [12.046703, 0.0, 4.523424], [10.658652, 0.0, 10.19081], [6.077036, 1.487, 4.560327], [4.691066, 1.487, 10.229257], [9.659287, 0.0, 17.586689], [8.250794, 0.0, 23.125988], [3.654684, 1.487, 17.589738], [14.266294, 1.487, 23.125988], [13.520308, 0.0, 18.380326], [12.103436, 0.0, 23.913622], [7.504808, 1.487, 18.380326], [6.090123, 1.487, 23.922202], [5.126751, 0.0, 19.36804], [15.741443, 0.0, 24.90264], [11.142251, 1.487, 19.36804], [9.730837, 1.487, 24.908486], [10.585691, 0.0, 14.5342], [9.171529, 0.0, 20.052141], [7.759768, 0.0, 25.588574], [4.561715, 1.487, 14.494835], [15.187029, 1.487, 20.052141], [13.76577, 1.487, 25.587367], [14.238789, 0.0, 15.501573], [12.808972, 0.0, 21.039855], [11.405452, 0.0, 26.587003], [8.201842, 1.487, 15.479476], [6.793472, 1.487, 21.039855], [5.367264, 1.487, 26.584488], [6.04502, 0.0, 16.284774], [4.632327, 0.0, 21.829984], [15.226868, 0.0, 27.356306], [12.074283, 1.487, 16.29153], [10.647827, 1.487, 21.829984], [9.248402, 1.487, 27.375012], [15.349064, 0.0, 18.701546], [13.928606, 0.0, 24.239059], [9.333564, 1.487, 18.701546], [7.92358, 1.487, 24.240027], [12.412248, 0.0, 15.179538], [10.980216, 0.0, 20.718635], [9.574768, 0.0, 26.265842], [6.370242, 1.487, 15.165316], [4.964716, 1.487, 20.718635], [15.570233, 1.487, 26.249024], [6.473753, 0.0, 18.06749], [5.061282, 0.0, 23.608624], [12.492958, 1.487, 18.071224], [11.076782, 1.487, 23.608624], [9.221857, 0.0, 15.810595], [7.821838, 0.0, 21.347349], [6.401095, 0.0, 26.869114], [3.229791, 1.487, 15.808857], [13.837338, 1.487, 21.347349], [12.431797, 1.487, 26.908213]]}}, "run_times": ["r²SCAN relaxation of a strained layer in the DFT code, 2 runs (20 atoms): 29 to 33 s each on 16 vCPUs (AMD EPYC, Intel Xeon).", "r²SCAN bands and permittivity of a strained layer in the DFT code, 2 runs (20 atoms): 99 to 106 s each on 16 vCPUs (AMD EPYC).", "r²SCAN, HSE06, dielectric-dependent hybrid and spin–orbit levels of a strained layer in the DFT code, 2 runs (20 atoms): 83 to 113 s each on 16 vCPUs (Intel Xeon).", "r²SCAN relaxation of the superlattice (100 atoms): 99 s on 16 vCPUs (Intel Xeon)."]}